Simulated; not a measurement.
{"conductor": "W2N (fcc metal with ordered N in half of its octahedral holes)", "space_group": "I4_1/amd (141)", "shape": "a free-standing wire along [100]", "atoms_in_the_bare_cut's_repeat": "W12N6", "nominal_diameter_nm_at_r²SCAN's_lattice": 0.8, "series": ["The wires of W2N (fcc metal with ordered N in half of its octahedral holes) along [100]", "Conductors' bare wires of about 0.8 nm in diameter"], "about": "The ballistic conductance counts the channels that are open along the current, with the atoms at rest. It's the most that this perfect periodic structure could pass, with ideal contacts, and isn't a resistivity: a real line conducts far less once it's longer than a mean free path, and roughness can scatter its surface's states most.", "method": "Plane-wave PAW DFT in VASP, in r²SCAN, PBEsol, RPBE and PBEsol+SOC, at 450 eV, with the datasets N and W_sv, about 11 Å of vacuum and no dipole correction. The structure is r²SCAN's, and in PBEsol and RPBE it's scaled evenly to that method's own bulk volume, without being relaxed again. PBEsol+SOC adds spin–orbit coupling to PBEsol's converged potential, without further self-consistency. The self-consistent run, which gives the work function, has a Gaussian smearing of 0.06 eV, and k-points that span 60 Å or more. In its fixed potential we took the bands and their slopes at 41 k-points in r²SCAN, on a mesh that is 3 times as fine near the Fermi level. Our own script then continued each level linearly across its cell of that mesh, found the chemical potential at 300 K, and averaged the number of open channels over the electrons' energies. The bulk's values are calculated likewise, along the same direction. The nominal diameter and cross-section are those of a cylinder that holds the conductor's atoms at the bulk's mean volume for an atom. The excess energy is at 0 K, over as much of the bulk crystal as its atoms make. 1 fΩ m² is 10⁻¹⁵ Ω m², and one quantum is 77.5 µS.", "structure_found_by": "Of the round cuts of about this diameter through the crystal, we took the one that breaks the fewest bonds for its girth and keeps near the formula, by a count of bonds and not by DFT. It keeps r²SCAN's bulk lattice along its axis, in the shortest repeat. PBEsol relaxed all its atoms, both as cut and from a shaken start with no symmetry. The shaken one ended no lower, to within 7 meV, so r²SCAN then relaxed the other. Longer repeats and other packings weren't searched, so it needn't be the lowest form, and a real wire might reconstruct or break up. r²SCAN's relaxation has 0.1 eV of smearing, and k-points that span 80 Å or more. With those it also tried a start with parallel moments and one with mixed signs. No moment of 0.1 μB stayed that lowers the cell by 3 meV, so the final runs start with no spin. r²SCAN was also searched again with its final run's settings, from parallel and mixed moments, and the lowest settled state is taken if it's over 3 meV lower, in that method alone and with no further relaxation.", "tests": "Our sums gave free electrons' exact conductance within 1% in one, two and three dimensions, but they can miscount at a node or a small gap, usually upwards, unless the mesh there is very fine. Several metals' bulk conductances are within about 1% of those that a second code, our DFT code, gave by another method, and CoSi's and CuAl2's within 3%. A finer mesh moved most tested bulks' by at most about 1%. In six wires, of Cu, Ru, Mo, NiAl, CoSi and NbAs, a cutoff of 600 eV, 5 Å more vacuum or denser k-points in the self-consistent run moved r²SCAN's conductance by at most 1.3%, its excess energy by 0.2% and its work function by 0.09 eV (2%). Two other settings matter more. ", "lab_check": "The conductance hasn't been checked against measurements. The work functions missed our check, on 24 clean faces of ten elements, in films of 1.5 nm or more, against Derry, Kern and Worth's recommended values (as arXiv:1902.07811 quotes them). On average r²SCAN's were 0.28 eV (5.9%) off, PBEsol's 0.20 eV (4.2%) and RPBE's 0.41 eV (8.7%), mostly too low, where our mark was 5%. Their changes between faces were 38 to 43% off, against a mark of 35%, though about 89% had the right sign.", "doubts": ["Some of these results are doubtful; see the notes after them."], "results": {"r²SCAN": {"ballistic_conductance_along": {"[100]": {"in_quanta_of_2e2_over_h": 4.38, "per_area_of_the_cross_section_per_fOhm_m2": 0.67, "the_bulk's_per_fOhm_m2": 0.879, "over_the_bulk's": 0.762, "quanta_with_the_chemical_potential_shifted_by_eV": {"-0.2": 4.52, "-0.1": 5.74, "+0.1": 4.83, "+0.2": 4.17}, "conductivity_over_the_bulk's_if_all_states_had_one_lifetime": 0.461}}, "density_of_states_at_the_chemical_potential_per_eV_and_atom_of_the_conductor": 0.696, "the_bulk's_density_of_states": 0.504, "work_function_eV": 4.13, "excess_energy_eV_per_atom": 0.889, "excess_energy_per_nominal_surface_J_m2": 2.36}, "PBEsol": {"lengths_scaled_by": 0.9955, "ballistic_conductance_along": {"[100]": {"in_quanta_of_2e2_over_h": 5.35, "per_area_of_the_cross_section_per_fOhm_m2": 0.826, "the_bulk's_per_fOhm_m2": 0.917, "over_the_bulk's": 0.901, "quanta_with_the_chemical_potential_shifted_by_eV": {"-0.2": 5.11, "-0.1": 5.85, "+0.1": 4.98, "+0.2": 4.36}, "conductivity_over_the_bulk's_if_all_states_had_one_lifetime": 0.565}}, "density_of_states_at_the_chemical_potential_per_eV_and_atom_of_the_conductor": 0.897, "the_bulk's_density_of_states": 0.529, "work_function_eV": 4.21, "excess_energy_eV_per_atom": 0.962, "excess_energy_per_nominal_surface_J_m2": 2.58}, "RPBE": {"lengths_scaled_by": 1.0084, "ballistic_conductance_along": {"[100]": {"in_quanta_of_2e2_over_h": 5.25, "per_area_of_the_cross_section_per_fOhm_m2": 0.789, "the_bulk's_per_fOhm_m2": 0.883, "over_the_bulk's": 0.894, "quanta_with_the_chemical_potential_shifted_by_eV": {"-0.2": 4.99, "-0.1": 5.79, "+0.1": 4.92, "+0.2": 3.88}, "conductivity_over_the_bulk's_if_all_states_had_one_lifetime": 0.571}}, "density_of_states_at_the_chemical_potential_per_eV_and_atom_of_the_conductor": 0.904, "the_bulk's_density_of_states": 0.553, "work_function_eV": 4.01, "excess_energy_eV_per_atom": 0.739, "excess_energy_per_nominal_surface_J_m2": 1.93}, "PBEsol+SOC": {"lengths_scaled_by": 0.9955, "ballistic_conductance_along": {"[100]": {"in_quanta_of_2e2_over_h": 4.2, "per_area_of_the_cross_section_per_fOhm_m2": 0.649, "the_bulk's_per_fOhm_m2": 0.89, "over_the_bulk's": 0.729, "quanta_with_the_chemical_potential_shifted_by_eV": {"-0.2": 5.25, "-0.1": 5.5, "+0.1": 4.7, "+0.2": 3.9}, "conductivity_over_the_bulk's_if_all_states_had_one_lifetime": 0.538}}, "density_of_states_at_the_chemical_potential_per_eV_and_atom_of_the_conductor": 0.639, "the_bulk's_density_of_states": 0.569}}, "agreement_on_the_conductance_per_area": {"[100]": {"range_across_methods_as_percent_of_their_mean": 24, "it_is": "below the bulk's in every method"}}, "inside_the_wire": {"about": "In r²SCAN. The shares of the conductance along [100] weigh each state by its projections on the atoms' spheres, which favour d orbitals.", "a_bond_joins_atoms_of_the_ideal_cut_within_A": 2.53, "percent_of_the_bulk's_bonds_lost": 17, "mean_change_in_a_bond's_length_percent": 4.3, "widest_distance_across_between_nuclei_A": 7.9, "percent_of_atoms_that_lost_a_bond": 67, "percent_of_the_conductance_on_those": 55}, "structure_in_r²SCAN": {"repeat_A": [[4.2964, 0.0, 0.0]], "currents'_directions": {"[100]": [1.0, 0.0, 0.0]}, "atoms_A": [["W", 2.148, 4.625, 7.179], ["W", 0.0, 4.625, 8.842], ["N", 2.148, 2.385, 7.03], ["N", 0.0, 2.385, 8.992], ["W", 0.0, 2.683, 6.799], ["W", 2.148, 2.683, 9.223], ["N", 2.148, 6.865, 7.03], ["N", 0.0, 6.865, 8.991], ["W", 0.0, 6.567, 6.799], ["W", 2.148, 6.567, 9.223], ["W", 0.0, 4.625, 5.082], ["W", 2.148, 4.625, 10.94], ["N", 2.148, 4.625, 4.067], ["N", 0.0, 4.625, 11.954], ["W", 2.148, 2.942, 5.1], ["W", 0.0, 2.943, 10.922], ["W", 2.148, 6.307, 5.1], ["W", 0.0, 6.308, 10.922]]}, "notes_on_the_results": {"doubts": ["An atom moved by 1.0 Å from the ideal cut, so this has partly rebuilt itself, and may no longer have the named faces or the crystal's packing."]}, "run_times": ["r²SCAN relaxation of a bulk crystal, in VASP, 2 runs (6 atoms): 112 to 322 s each on 16 vCPUs (AMD EPYC).", "r²SCAN bands of a bulk crystal, in VASP (6 atoms): 611 s on 32 vCPUs (AMD EPYC).", "PBEsol relaxation of a bulk crystal, in VASP, 2 runs (6 atoms): 56 to 221 s each on 16 vCPUs (AMD EPYC).", "PBEsol bands of a bulk crystal, in VASP (6 atoms): 318 s on 32 vCPUs (AMD EPYC).", "RPBE relaxation of a bulk crystal, in VASP, 2 runs (6 atoms): 102 to 159 s each on 16 vCPUs (AMD EPYC).", "RPBE bands of a bulk crystal, in VASP (6 atoms): 230 s on 32 vCPUs (AMD EPYC).", "PBEsol bands with spin–orbit coupling of a bulk crystal, in VASP (6 atoms): 969 s on 32 vCPUs (AMD EPYC).", "PBEsol relaxation of a wire, in VASP, 2 runs (18 atoms): 514 to 693 s each on 32 vCPUs (AMD EPYC).", "r²SCAN relaxation of a wire, in VASP (18 atoms): 536 s on 32 vCPUs (Intel Xeon).", "r²SCAN single point of a wire, in VASP, 4 runs (18 atoms): 623 to 2,092 s each on 32 vCPUs (AMD EPYC).", "r²SCAN bands of a wire, in VASP (18 atoms): 829 s on 32 vCPUs (AMD EPYC).", "r²SCAN single point of a bulk crystal, in VASP (6 atoms): 413 s on 16 vCPUs (AMD EPYC).", "PBEsol bands of a wire, in VASP (18 atoms): 466 s on 32 vCPUs (AMD EPYC).", "PBEsol single point of a bulk crystal, in VASP (6 atoms): 106 s on 16 vCPUs (Intel Xeon).", "RPBE bands of a wire, in VASP (18 atoms): 585 s on 32 vCPUs (AMD EPYC).", "RPBE single point of a bulk crystal, in VASP (6 atoms): 211 s on 16 vCPUs (AMD EPYC).", "PBEsol bands with spin–orbit coupling of a wire, in VASP (18 atoms): 2,688 s on 32 vCPUs (AMD EPYC)."]}